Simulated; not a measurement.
{"material": "amorphous SiO₂/largely crystalline HfO₂ with an oxide layer of In", "family": "dipole layers between amorphous silica and largely crystalline hafnia", "design": {"dopant": "In", "codopant": null, "share": 50}, "added_cations_1e14_per_cm2": {"In": 7.26}, "method": "Learned potentials made this structure. NEP89 quenched the two films, and PET-MAD relaxed them, and then, with every mass set to 25 u, melted the middle of the stack at 5000 K, held it at 3200 K for 4.5 ps, cooled it to 1400 K in 9 ps and then to 100 K, and relaxed it. r²SCAN at 500 eV (PAW, Γ point, dipole correction) then relaxed it for up to 12 steps, towards 0.12 eV/Å. Atoms tagged 0 stayed where the potentials put them, and those tagged 2 moved as one body. The undoped stacks' and crystalline oxides' values were calculated beforehand in the DFT code, with the same PAW files. A threshold shift is the vacuum step of a blank, which is the same stack with a layer of HfO₂, less this stack's.", "check_against_measurements": "This method missed its check: for six elements, differences between mean shifts were 0.32 V off, where 0.25 was allowed and predicting no change gives 0.44. That supports a large change's direction, and not its size. The other quantities are unchecked. No measured shift was compared for In.", "limits": "There is no silicon channel, gate metal or fixed charge, and the layer was put at the interface by hand. The potentials have no explicit long-range electrostatics. PET-MAD's energies favour large dipoles more than r²SCAN's do, so it probably exaggerates differences between layers. The slab's free faces can set its gap. The melt's height is fixed by an assumed volume for each oxide, which the added thickness mostly repeats.", "note": "This is one small glass. Its step scatters from glass to glass by 0.6 to 1.2 V, depending on the layer, so only the mean of many is a prediction. A state's shares are as the DFT code divides it among the atoms, and another division would give other shares.", "zero_of_the_shifts": "The blank only adds HfO₂ to HfO₂, which should shift nothing, yet its vacuum step lies 0.26 ± 0.05 V from that of the stack with no layer, for an unknown cause. So the zero of these shifts is unsure by about that much, and those from the blank were mostly more negative than the measured ones. This layer's mean shift is negative from the blank and positive from the stack with no layer, so the calculation doesn't show which way it moves a threshold.", "threshold_shift_of_all_cells_V": {"mean": -0.026, "standard_error": 0.066, "cells": 124, "mean_from_the_stack_with_no_layer": 0.25}, "r2SCAN": {"vacuum_step_hafnia_less_silica_eV": -2.0, "slab_gap_eV": 2.579, "highest_filled_state_shares": {"Si": 0.03, "O": 0.95, "Hf": 0.0, "In": 0.02}, "lowest_empty_state_shares": {"Si": 0.03, "O": 0.55, "Hf": 0.03, "In": 0.39}, "threshold_shift_V": 0.474, "largest_force_left_eV_per_angstrom": 0.078, "dopants": {"In": {"effective_coordination_number": 4.72, "oxygen_bond_angstrom": 2.129, "share_of_its_oxygens_on_Si": 0.5, "share_of_its_oxygens_on_Hf": 0.46}}, "Si_O_Si_bridges": 42, "oxygens_on_one_Si": 12, "O_O_bonds": 0}, "structure_from_the_learned_potentials": {"cell_angstrom": [10.5, 10.5, 29.0], "elements": "Si Si O O Si O Si O Si Si O O O O O O Si O O Si O O Si O O O O O Si O O O O Si O O Si Si O O Si O Si Si O O Si Si O O O O O O Si O O O O O O O Si O O Si O Si Si O O Si O O O Hf Hf O Hf Hf O Hf Hf O O O O O O Hf O O O O O O O O O Hf Hf O O O Hf Hf O O O Hf O O O O Hf O Hf O O Hf Hf O Hf Hf Hf Hf O O O O O Hf O Hf O O O O O Hf O O O Hf O O O O O O In O In O In In In In O O In In O O", "tags": "10101111000111100010000110110000000110011110001110101001110001100001000111221222111212212211122122212112111212222121112212112121112222112121112211111111111111111111", "positions_angstrom": [[4.224, 7.144, 13.095], [3.743, 7.962, 6.202], [5.77, 9.44, 20.157], [6.683, 7.696, 8.097], [6.531, 6.3, 14.934], [1.255, 7.758, 9.576], [9.087, 8.768, 12.103], [2.721, 5.631, 9.238], [7.82, 4.75, 7.255], [2.595, 2.684, 7.531], [5.491, 1.182, 6.368], [6.739, 9.601, 16.251], [6.158, 9.491, 10.07], [4.176, 0.778, 13.634], [7.458, 8.593, 12.198], [7.615, 5.301, 8.773], [2.109, 6.927, 8.511], [10.08, 1.79, 8.367], [6.339, 6.862, 10.505], [6.416, 6.373, 8.981], [4.412, 10.348, 8.33], [3.906, 3.559, 7.85], [4.159, 0.345, 6.794], [9.552, 10.238, 12.565], [9.808, 7.566, 12.872], [9.396, 4.462, 7.091], [5.226, 3.12, 12.607], [5.016, 0.976, 11.068], [6.806, 7.455, 6.485], [1.114, 6.364, 7.379], [6.284, 1.548, 8.864], [2.072, 2.208, 8.967], [2.573, 7.153, 5.35], [4.028, 4.717, 8.971], [5.128, 5.672, 8.318], [4.266, 5.655, 12.462], [0.008, 8.771, 9.344], [6.64, 1.864, 7.299], [7.368, 5.939, 6.229], [2.68, 3.552, 12.697], [8.149, 8.75, 16.045], [2.798, 7.58, 13.634], [10.204, 1.224, 12.482], [9.496, 8.738, 6.557], [3.752, 9.564, 5.902], [1.523, 3.654, 6.858], [5.273, 1.476, 12.615], [0.738, 1.32, 9.436], [4.293, 4.053, 10.418], [0.493, 5.216, 5.162], [7.778, 7.376, 15.171], [6.892, 3.44, 7.022], [7.241, 5.179, 13.998], [9.544, 8.254, 8.118], [1.056, 6.641, 5.787], [9.468, 8.709, 10.539], [0.773, 10.204, 9.178], [0.45, 1.501, 11.026], [3.296, 7.754, 7.766], [2.926, 1.389, 6.64], [8.011, 1.134, 6.902], [7.131, 2.356, 16.165], [4.042, 4.112, 12.032], [10.473, 7.84, 5.604], [5.292, 7.533, 5.869], [9.605, 1.288, 6.873], [10.063, 10.273, 6.492], [5.422, 0.352, 9.585], [0.107, 3.94, 6.154], [7.954, 8.522, 6.015], [10.096, 2.412, 5.765], [6.208, 8.334, 11.201], [3.213, 2.296, 20.02], [5.262, 7.08, 14.367], [1.939, 4.089, 22.021], [8.658, 0.588, 23.403], [7.103, 2.362, 18.305], [4.657, 7.594, 21.828], [3.412, 0.59, 23.413], [6.073, 2.34, 22.302], [8.486, 9.324, 19.907], [1.854, 9.308, 18.41], [1.793, 2.258, 18.434], [9.909, 4.092, 21.817], [0.54, 2.341, 20.056], [9.908, 0.591, 21.821], [4.708, 2.343, 23.779], [0.399, 0.563, 18.047], [4.658, 0.594, 21.825], [0.825, 5.84, 22.303], [0.597, 7.547, 18.256], [8.508, 6.059, 19.618], [5.931, 7.616, 18.362], [9.907, 7.591, 21.818], [1.938, 7.592, 22.023], [6.07, 5.653, 16.356], [9.956, 2.343, 23.777], [7.516, 9.341, 23.827], [7.515, 5.836, 23.832], [6.955, 9.497, 18.46], [6.073, 9.34, 22.305], [0.464, 4.21, 18.105], [2.528, 5.558, 16.318], [2.265, 2.34, 23.838], [9.694, 7.7, 19.668], [9.611, 0.616, 19.673], [5.816, 5.727, 20.138], [2.266, 9.341, 23.837], [0.554, 9.402, 20.105], [3.41, 7.59, 23.415], [7.187, 0.59, 22.011], [4.658, 4.098, 21.827], [1.938, 0.59, 22.025], [9.113, 2.352, 12.699], [0.825, 2.34, 22.306], [5.802, 2.34, 20.118], [6.862, 5.747, 18.396], [3.303, 5.837, 19.962], [9.957, 9.336, 23.777], [8.662, 7.586, 23.404], [9.596, 4.176, 19.641], [7.514, 2.338, 23.826], [4.372, 0.616, 19.699], [4.426, 7.624, 19.716], [0.824, 9.339, 22.306], [1.89, 5.892, 18.533], [7.188, 4.09, 22.012], [2.979, 3.986, 18.219], [4.225, 2.555, 15.598], [3.287, 9.331, 19.917], [7.184, 7.588, 22.019], [3.41, 4.09, 23.414], [9.956, 5.837, 23.774], [8.661, 4.087, 23.402], [0.543, 5.807, 20.164], [1.753, 9.332, 16.298], [4.707, 5.841, 23.789], [8.198, 0.632, 18.182], [2.264, 5.841, 23.834], [4.353, 3.988, 19.81], [8.399, 8.183, 17.583], [8.54, 2.412, 19.865], [4.709, 9.343, 23.783], [6.07, 5.838, 22.31], [4.836, 8.244, 12.062], [9.317, 9.621, 15.424], [9.564, 4.095, 14.718], [2.934, 0.61, 18.175], [5.596, 4.028, 18.187], [6.625, 1.245, 13.543], [9.285, 6.048, 14.038], [8.162, 4.147, 18.108], [5.713, 0.932, 15.52], [5.643, 0.68, 18.077], [7.861, 2.969, 14.206], [2.652, 2.132, 14.19], [0.4, 0.362, 15.778], [0.617, 4.344, 15.98], [3.081, 7.58, 18.128], [1.406, 2.327, 16.173], [4.302, 4.379, 16.468], [1.888, 7.471, 15.408], [0.818, 1.135, 13.759], [0.173, 6.377, 15.552]]}, "structure_after_r2SCAN": {"cell_angstrom": [10.5, 10.5, 29.0], "elements": "Si Si O O Si O Si O Si Si O O O O O O Si O O Si O O Si O O O O O Si O O O O Si O O Si Si O O Si O Si Si O O Si Si O O O O O O Si O O O O O O O Si O O Si O Si Si O O Si O O O Hf Hf O Hf Hf O Hf Hf O O O O O O Hf O O O O O O O O O Hf Hf O O O Hf Hf O O O Hf O O O O Hf O Hf O O Hf Hf O Hf Hf Hf Hf O O O O O Hf O Hf O O O O O Hf O O O Hf O O O O O O In O In O In In In In O O In In O O", "tags": "10101111000111100010000110110000000110011110001110101001110001100001000111221222111212212211122122212112111212222121112212112121112222112121112211111111111111111111", "positions_angstrom": [[4.138, 7.284, 12.882], [3.743, 7.962, 6.202], [5.746, 9.729, 19.807], [6.683, 7.696, 8.097], [6.476, 6.492, 14.621], [1.235, 7.754, 9.575], [9.054, 8.925, 12.011], [2.723, 5.634, 9.25], [7.82, 4.75, 7.255], [2.595, 2.684, 7.531], [5.491, 1.182, 6.368], [6.783, 9.766, 15.978], [6.24, 9.559, 10.006], [4.106, 0.871, 13.563], [7.442, 8.641, 12.14], [7.615, 5.301, 8.773], [2.109, 6.927, 8.511], [10.08, 1.79, 8.367], [6.371, 6.886, 10.497], [6.416, 6.373, 8.981], [4.412, 10.348, 8.33], [3.906, 3.559, 7.85], [4.159, 0.345, 6.794], [9.421, 10.397, 12.534], [9.861, 7.738, 12.718], [9.396, 4.462, 7.091], [5.174, 3.185, 12.572], [4.935, 0.997, 11.007], [6.806, 7.455, 6.485], [1.114, 6.364, 7.379], [6.284, 1.548, 8.864], [2.072, 2.208, 8.967], [2.573, 7.153, 5.35], [4.028, 4.717, 8.971], [5.128, 5.672, 8.318], [4.252, 5.756, 12.346], [0.034, 8.81, 9.304], [6.64, 1.864, 7.299], [7.368, 5.939, 6.229], [2.631, 3.709, 12.629], [8.132, 8.843, 15.781], [2.688, 7.711, 13.343], [10.102, 1.356, 12.345], [9.496, 8.738, 6.557], [3.752, 9.564, 5.902], [1.523, 3.654, 6.858], [5.214, 1.529, 12.527], [0.756, 1.308, 9.385], [4.321, 4.043, 10.392], [0.493, 5.216, 5.162], [7.745, 7.523, 14.866], [6.892, 3.44, 7.022], [7.156, 5.364, 13.667], [9.544, 8.254, 8.118], [1.056, 6.641, 5.787], [9.456, 8.939, 10.461], [0.854, 10.206, 9.093], [0.435, 1.511, 10.95], [3.296, 7.754, 7.766], [2.926, 1.389, 6.64], [8.011, 1.134, 6.902], [7.083, 2.588, 15.878], [4.019, 4.203, 11.976], [10.473, 7.84, 5.604], [5.292, 7.533, 5.869], [9.605, 1.288, 6.873], [10.063, 10.273, 6.492], [5.412, 0.368, 9.557], [0.107, 3.94, 6.154], [7.954, 8.522, 6.015], [10.096, 2.412, 5.765], [6.216, 8.389, 11.112], [3.198, 2.567, 19.673], [5.185, 7.294, 14.144], [1.913, 4.366, 21.663], [8.633, 0.865, 23.045], [7.084, 2.658, 17.977], [4.632, 7.871, 21.47], [3.386, 0.868, 23.054], [6.047, 2.617, 21.944], [8.47, 9.572, 19.557], [1.839, 9.564, 18.072], [1.774, 2.533, 18.106], [9.884, 4.37, 21.459], [0.518, 2.595, 19.72], [9.883, 0.868, 21.463], [4.682, 2.621, 23.421], [0.348, 0.82, 17.712], [4.632, 0.871, 21.467], [0.8, 6.118, 21.945], [0.563, 7.817, 17.875], [8.481, 6.304, 19.331], [5.859, 7.881, 18.022], [9.881, 7.869, 21.46], [1.912, 7.87, 21.664], [6.048, 5.868, 16.053], [9.93, 2.62, 23.419], [7.49, 9.618, 23.468], [7.49, 6.113, 23.474], [6.94, 9.731, 18.142], [6.047, 9.618, 21.947], [0.436, 4.46, 17.778], [2.459, 5.821, 15.994], [2.24, 2.618, 23.48], [9.672, 7.944, 19.304], [9.574, 0.883, 19.337], [5.792, 6.004, 19.793], [2.241, 9.618, 23.479], [0.53, 9.66, 19.753], [3.385, 7.868, 23.056], [7.162, 0.867, 21.653], [4.632, 4.375, 21.469], [1.912, 0.868, 21.666], [9.002, 2.492, 12.437], [0.8, 2.617, 21.948], [5.78, 2.585, 19.754], [6.862, 6.049, 18.063], [3.272, 6.1, 19.609], [9.932, 9.614, 23.419], [8.636, 7.864, 23.046], [9.569, 4.454, 19.297], [7.489, 2.615, 23.468], [4.338, 0.881, 19.343], [4.382, 7.883, 19.371], [0.799, 9.617, 21.948], [1.865, 6.16, 18.17], [7.162, 4.368, 21.654], [2.954, 4.257, 17.885], [4.179, 2.763, 15.428], [3.262, 9.6, 19.582], [7.159, 7.866, 21.661], [3.385, 4.367, 23.055], [9.931, 6.115, 23.416], [8.635, 4.365, 23.044], [0.52, 6.094, 19.803], [1.744, 9.596, 15.964], [4.682, 6.118, 23.431], [8.15, 0.891, 17.872], [2.239, 6.118, 23.475], [4.332, 4.266, 19.459], [8.316, 8.24, 17.327], [8.522, 2.69, 19.52], [4.684, 9.62, 23.425], [6.045, 6.115, 21.952], [4.768, 8.357, 11.836], [9.385, 9.628, 15.237], [9.491, 4.231, 14.425], [2.894, 0.869, 17.839], [5.582, 4.308, 17.861], [6.582, 1.299, 13.404], [9.22, 6.157, 13.723], [8.146, 4.427, 17.767], [5.644, 1.108, 15.383], [5.594, 0.903, 17.683], [7.749, 3.138, 13.919], [2.603, 2.255, 14.072], [0.288, 0.568, 15.544], [0.567, 4.558, 15.657], [3.047, 7.849, 17.794], [1.366, 2.584, 15.92], [4.253, 4.65, 16.139], [1.684, 7.727, 15.072], [0.712, 1.34, 13.61], [0.035, 6.554, 15.295]]}, "run_times": ["melt and quench of 2 cells with the learned potential PET-MAD, 64 runs (164 atoms): 2,241 to 4,167 s each on 4 vCPUs (AMD EPYC, Intel Xeon).", "r²SCAN relaxation, 127 runs (164 atoms): 98 to 1,196 s each on 16 vCPUs (AMD EPYC, Intel Xeon).", "HSE06 single point, 4 runs (164 atoms): 420 to 508 s each on 16 vCPUs (AMD EPYC)."]}